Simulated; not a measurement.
{"formula": "SrAgPuS3", "space_group": "Cmcm", "property": "electric field gradients and quadrupole couplings", "method": {"name": "r²SCAN", "program": "dft", "known_error": "In our tests on 74 crystals, none a known magnet or with a U, 83 quadrupole couplings lay typically 10% from the measured ones, but small ones can be far off, and in four salts with nearly degenerate d orbitals Fe's Mössbauer splittings were mostly 1.6 to 3 times too large."}, "notes": ["The gradients are for atoms at rest. Vzz is the tensor's principal value of largest size. A coupling is the size of eQVzz/h, for the isotope's tabulated quadrupole moment Q (Stone, IAEA, INDC(NDS)-0833, 2021). A site's number counts its element's sites in the structure's order.", "Spin–orbit coupling is left out, which can move the gradients at and beside Pu. In our tests it moved some heavy elements' by next to nothing, and Bi's in Bi₂Se₃ by over half.", "The gradients are those of the magnetic state, whose order, uneven filling of the orbitals or slight distortion can give a site a gradient or an asymmetry that the structure's symmetry forbids. Where it makes a site's atoms differ, the largest is given. An NQR line leaves out the hyperfine field of that order, which would split it.", "The remaining notes are on the crystal's structure and ground state.", "A partly filled 5f shell has several states in r²SCAN, and a calculation can end in one that is up to 0.1 eV per atom above the lowest, with another gap and another ranking of the magnetic orders.", "r²SCAN puts the filled 5f levels of plutonium too high and the empty ones too low, so the real gap may be much wider than r²SCAN's.", "r²SCAN can choose the wrong magnetic order, or give one to a crystal that really has none."], "caution": "The crystal's structure or ground state is in some doubt; see the notes after the results.", "structure": {"cell": {"a": 4.128, "b": 13.278, "c": 10.469}, "sites": [["Ag", "4c", 0, 0.4759, 0.25], ["Sr", "4c", 0, 0.7509, 0.25], ["Pu", "4a", 0, 0, 0], ["S", "4c", 0, 0.0888, 0.25], ["S", "8f", 0, 0.3609, 0.0607]], "relaxed_in": "r²SCAN", "starting_structure": "a calculated one from the Alexandria database"}, "values": {"sites": {"Ag": {"Vzz_1e21_V_per_m2": 3.67, "asymmetry": 0.78}, "Sr": {"Vzz_1e21_V_per_m2": -2.61, "asymmetry": 0.67, "isotope": "87Sr", "quadrupole_coupling_size_MHz": 19.2, "highest_NQR_line_MHz": 3.08}, "Pu": {"Vzz_1e21_V_per_m2": null}, "S1": {"Vzz_1e21_V_per_m2": -3.4, "asymmetry": 0.67, "Vzz_axis": "along c", "isotope": "33S", "quadrupole_coupling_size_MHz": 5.7, "highest_NQR_line_MHz": 3.05}, "S2": {"Vzz_1e21_V_per_m2": 5.38, "asymmetry": 0.15, "Vzz_axis": "towards a neighbouring Ag", "isotope": "33S", "quadrupole_coupling_size_MHz": 9.02, "highest_NQR_line_MHz": 4.53}}}, "ground_state": {"method": "r²SCAN", "program": "dft", "energy_above_hull_meV_per_atom": 20, "magnetic_order": "ferromagnetic", "kind_of_order_is_decided_in_this_method": false}, "notes_on_the_results": {"notes": ["In 10²¹ V/m², Vzz comes out as −10.8 (asymmetry 0.57) at Pu. That isn't given as a value, since the f shell may be partly filled, and this calculation can't be relied on for which of its orbitals are filled.", "By Löwdin's projections, S1's p orbital along the axis of Vzz holds 1.59 electrons, and the two across it 1.58 each on average; S2's p orbital along the axis of Vzz holds 1.53 electrons, and the two across it 1.60 each on average. These counts move charge from anions to cations, so they compare only between sites with like neighbours, and to about 0.03 electron. In our tests an imbalance of under 0.2 electron followed the gradient poorly.", "The remaining notes are on the crystal's structure and ground state.", "The ground state's moments on plutonium are the spins alone, without the orbital moments that spin–orbit coupling brings. The real moments on plutonium, and their order, may be quite different, or they may vanish.", "The magnetic order is undecided, since the lowest states are too close to rank with confidence.", "The gap depends on the order: in r²SCAN and on the same k-points, another state, with opposed spins and no net moment, has a gap that is 0.11 eV wider.", "The magnetic order is in doubt, since the runs that ranked the orders may have filled the orbitals differently."]}, "run_times": {"this_property": ["r²SCAN single point with electric field gradients (12 atoms, 144 k-points, spin-polarised): 18 s on 16 vCPUs (AMD EPYC).", "r²SCAN single point (12 atoms, 144 k-points, spin-polarised): 58 s on 16 vCPUs (Intel Xeon).", "Together these used 20 vCPU-minutes."]}}